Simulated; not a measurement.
{"formula": "NiCu3", "space_group": "Cmmm", "property": "thermal expansion", "method": {"name": "the quasi-harmonic approximation to first order (Grüneisen's relation), by finite displacements in r²SCAN", "program": "The DFT code for the forces and stresses, with our own scripts for the phonons and their sums", "known_error": "In our test of r²SCAN on 24 metals, mostly elements, the mean coefficient near 300 K was typically 10% from the measured one, and nine in ten were within 27%, while along an axis r²SCAN and PBEsol differed by up to 7 × 10⁻⁶/K in seven metals, and by 17 in a layered one."}, "notes": ["The phonons are frozen waves at 6 special wavevectors, in supercells of up to 24 atoms, with the crystal pulled and pushed by up to 0.8%.", "The modes and the stiffness are kept as at 0 K, so above 300 K a real crystal's coefficient usually rises further than these do.", "The full quasi-harmonic approximation, which lets the crystal soften as it swells, is no surer than the first order. Here the full approximation takes each frequency as a straight line in the strain. In our test on seven cubic crystals, a fifth to a third of its rise over the first-order value came from that simplification.", "In our test, a finer set of wavevectors typically moved the Grüneisen parameter of a group of modes by under 0.1, but by up to 0.4, and its mean frequency by up to 6%.", "The listed modes are at the volume of 0 K, and their Grüneisen parameters are for pressure from all sides. A single mode's is less sure than a group's, above all at a low frequency.", "In a metal the axes are much less sure than their mean.", "Left out are defects, melting and other changes of phase, and any anharmonicity beyond the modes' shift with strain.", "In our test the first-order coefficient in plain r²SCAN was 15% too low for Ti, and 11% for Cu.", "A mean coefficient is over the directions, and at one temperature unless a range is named. The bulk moduli are Reuss's bound. Those at 0 and 300 K are the static lattice's at those temperatures' volumes, so they have only the softening that comes from swelling. The modes are grouped by frequency, and their Grüneisen parameters are weighted by heat capacity. Those, the thermal pressures and any compliances are at the volume of 0 K with zero-point motion, and the mean coefficient is the thermal pressure over three times the modulus there.", "Wavevectors q are in the reciprocal axes of the conventional cell."], "caution": "Some of these results are doubtful; see the notes after them.", "values": {"mean_linear_expansion_at_300_K_1e-6_per_K": 13.4, "expansion_by_axis_at_300_K_1e-6_per_K": {"a": 12.9, "b": 14.1, "c": 13.1}, "thermal_pressure_by_axis_at_300_K_MPa_per_K": {"a": 7.0, "b": 7.1, "c": 7.0}, "compliances_at_0_K_per_TPa": {"S11": 6.27, "S22": 12.8, "S33": 6.56, "S12": -5.33, "S13": 1.0, "S23": -5.63}, "mean_linear_expansion_by_temperature_1e-6_per_K": {"100 K": 8.1, "200 K": 12.2, "300 K": 13.4, "400 K": 13.8, "500 K": 14.1, "700 K": 14.3, "1000 K": 14.5, "1300 K": null}, "mean_linear_expansion_from_300_to_1000_K_1e-6_per_K": 14.2, "fully_quasi_harmonic_expansion_at_300_K_1e-6_per_K": 14.4, "electrons_part_of_expansion_1e-6_per_K": 0.1, "mean_gruneisen_parameter_at_300_K": 2.0, "mean_frequency_by_third_of_the_modes_cm-1": {"lowest": 125, "middle": 186, "highest": 240}, "gruneisen_parameter_by_third_of_the_modes": {"lowest": 1.8, "middle": 2.0, "highest": 2.3}, "part_of_mean_expansion_by_third_of_the_modes_1e-6_per_K": {"lowest": 4.1, "middle": 4.4, "highest": 4.8}, "thermal_pressure_at_300_K_MPa_per_K": 7.0, "zero_point_swelling_percent_of_volume": 0.58, "volume_at_300_K_Å3_per_atom": 11.28, "density_at_300_K_g_per_cm3": 9.18, "static_bulk_modulus_GPa": 179, "bulk_modulus_at_0_K_GPa": 175, "bulk_modulus_at_300_K_GPa": 169, "heat_capacity_at_constant_pressure_at_300_K_J_per_K_mol_atoms": 24.2, "specific_heat_at_300_K_J_per_g_K": 0.389, "electrons_part_of_heat_capacity_J_per_K_mol_atoms": 0.4, "calculated_wavevectors": [{"at": "q = (0, 0, 1/6)", "percent_of_zone": 16.7, "modes_as_cm-1_and_gruneisen_parameter": [[44, 1.3], [73, 1.8], [114, 2.2], [135, 1.9], [143, 1.6], [161, 1.9], [163, 1.9], [188, 1.83], [211, 2.07], [260, 2.27], [265, 2.38], [265, 2.31]]}, {"at": "q = (1/2, 1/2, 1/6)", "percent_of_zone": 33.3, "modes_as_cm-1_and_gruneisen_parameter": [[100, 1.7], [102, 1.7], [132, 2.0], [134, 1.9], [168, 1.8], [168, 1.9], [206, 2.2], [207, 2.12], [207, 2.16], [212, 2.2], [245, 2.22], [247, 2.31]]}, {"at": "q = (0, 1, 1/6)", "percent_of_zone": 16.7, "modes_as_cm-1_and_gruneisen_parameter": [[131, 1.9], [135, 1.9], [136, 1.8], [136, 1.8], [155, 1.8], [160, 1.8], [189, 2.09], [197, 2.01], [222, 2.21], [223, 2.21], [240, 2.21], [240, 2.32]]}, {"at": "q = (0, 0, 1/2)", "percent_of_zone": 8.3, "modes_as_cm-1_and_gruneisen_parameter": [[133, 1.6], [133, 1.6], [186, 2.09], [186, 2.06], [188, 2.14], [207, 2.01], [224, 2.43], [225, 2.23], [226, 2.22], [228, 2.34], [232, 2.31], [235, 2.2]]}, {"at": "q = (1/2, 1/2, 1/2)", "percent_of_zone": 16.7, "modes_as_cm-1_and_gruneisen_parameter": [[154, 2.0], [157, 1.9], [161, 1.8], [172, 1.75], [183, 2.14], [187, 2.13], [188, 2.05], [201, 2.05], [245, 2.5], [252, 2.24], [252, 2.24], [254, 2.27]]}, {"at": "q = (1, 0, 1/2)", "percent_of_zone": 8.3, "modes_as_cm-1_and_gruneisen_parameter": [[120, 1.8], [127, 1.6], [130, 1.6], [131, 1.6], [182, 1.99], [185, 1.94], [186, 1.97], [201, 1.8], [264, 2.4], [267, 2.32], [272, 2.33], [275, 2.3]]}]}, "structure": {"cell": {"a": 5.038, "b": 7.007, "c": 2.521}, "sites": [["Ni", "2a", 0, 0, 0], ["Cu", "2b", 0.5, 0, 0], ["Cu", "4f", 0.25, 0.25, 0.5]], "relaxed_in": "r²SCAN", "starting_structure": "a calculated one from the Alexandria database"}, "ground_state": {"method": "r²SCAN", "program": "dft", "energy_above_hull_meV_per_atom": 24, "magnetic_order": "none"}, "notes_on_the_results": {"notes": ["The wavevectors were chosen by the learned potentials PET-OMAD and PET-MAD, which give 15.4 and 18.2 × 10⁻⁶/K for the mean coefficient at 300 K, on structures that the potentials relaxed and DFT didn't. To judge by them, this set may miss the mean coefficient by 0.2 × 10⁻⁶/K, and an axis by 1.8.", "By 1300 K its length along an axis has changed by over 1.7%, beyond which this first-order theory isn't trusted. At face value, and if the crystal stays solid, its mean coefficient is 14.7 × 10⁻⁶/K at 1300 K, which isn't counted as a result.", "No mode at these wavevectors has a negative Grüneisen parameter.", "In DFT the crystal has no imaginary mode at the wavevectors that were calculated for these numbers, near the volume that zero-point motion gives it. The electrons are smeared by 0.25 eV, which can hide an instability that comes from states near the Fermi level. The crystal is stable throughout the zone in the learned potentials PET-OMAD, PET-MAD and PET-OMat, on structures that the potentials relaxed and DFT didn't.", "A separate calculation of its harmonic spectrum, by frozen waves, found no imaginary mode at its own wavevectors."]}, "run_times": {"this_property": ["The learned potential PET-OMAD, relaxation, and quasi-harmonic phonons in supercells (4-atom unit cell): 2.2 min on 4 vCPUs (AMD EPYC).", "The learned potential PET-MAD, relaxation, and quasi-harmonic phonons in supercells (4-atom unit cell): 3.8 min on 4 vCPUs (AMD EPYC).", "The learned potential PET-OMat, relaxation, and quasi-harmonic phonons in supercells (4-atom unit cell): 2.2 min on 4 vCPUs (AMD EPYC).", "r²SCAN single point, 70 runs: from 14 s (4 atoms, 3,072 k-points) to 73 s (8 atoms, 336 k-points) on 4 vCPUs, summing to 40 min.", "r²SCAN single point, 42 runs (24 atoms): from 27 s (120 k-points) to 1.7 min (112 k-points) on 16 vCPUs, summing to 32 min.", "Together these used 12 vCPU-hours."]}}